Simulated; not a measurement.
{"formula": "Sc4Hf3Zr", "space_group": "C2/m", "property": "electric field gradients and quadrupole couplings", "method": {"name": "r²SCAN", "program": "dft", "known_error": "In our tests on 74 crystals, none a known magnet or with a U, 83 quadrupole couplings lay typically 10% from the measured ones, but small ones can be far off, and in four salts with nearly degenerate d orbitals Fe's Mössbauer splittings were mostly 1.6 to 3 times too large."}, "notes": ["The gradients are for atoms at rest. Vzz is the tensor's principal value of largest size. A coupling is the size of eQVzz/h, for the isotope's tabulated quadrupole moment Q (Stone, IAEA, INDC(NDS)-0833, 2021). A site's number counts its element's sites in the structure's order.", "Spin–orbit coupling is left out, which can move the gradients at and beside Hf. In our tests it moved some heavy elements' by next to nothing, and Bi's in Bi₂Se₃ by over half.", "The gradients are those of the magnetic state, whose order, uneven filling of the orbitals or slight distortion can give a site a gradient or an asymmetry that the structure's symmetry forbids. Where it makes a site's atoms differ, the largest is given. An NQR line leaves out the hyperfine field of that order, which would split it."], "caution": "Some of these results are doubtful; see the notes after them.", "values": {"sites": {"Sc1": {"Vzz_1e21_V_per_m2": -1.1, "asymmetry": 0.09, "Vzz_axis": "at 40° to its shortest bond (to Hf)", "isotope": "45Sc", "quadrupole_coupling_size_MHz": 5.83, "highest_NQR_line_MHz": 1.25}, "Sc2": {"Vzz_1e21_V_per_m2": -0.71, "asymmetry": 0.16, "Vzz_axis": "at 32° to its shortest bond (to Hf)", "isotope": "45Sc", "quadrupole_coupling_size_MHz": 3.78, "highest_NQR_line_MHz": 0.807}, "Hf1": {"Vzz_1e21_V_per_m2": 13.9, "asymmetry": 0.23, "isotope": "177Hf", "quadrupole_coupling_size_MHz": 1134, "highest_NQR_line_MHz": 242}, "Hf2": {"Vzz_1e21_V_per_m2": 15.3, "asymmetry": 0.03, "isotope": "177Hf", "quadrupole_coupling_size_MHz": 1243, "highest_NQR_line_MHz": 266}, "Zr": {"Vzz_1e21_V_per_m2": 5.64, "asymmetry": 0.36, "isotope": "91Zr", "quadrupole_coupling_size_MHz": 24.0, "highest_NQR_line_MHz": 7.03}}}, "structure": {"cell": {"a": 21.473, "b": 3.223, "c": 5.595, "beta": 105.06}, "sites": [["Sc", "4i", 0.1258, 0, 0.7934], ["Sc", "4i", 0.375, 0, 0.7085], ["Hf", "2a", 0, 0, 0], ["Hf", "4i", 0.2494, 0, 0.2441], ["Zr", "2d", 0, 0.5, 0.5]], "relaxed_in": "r²SCAN", "starting_structure": "a calculated one from the Alexandria database"}, "ground_state": {"method": "r²SCAN", "program": "dft", "energy_above_hull_meV_per_atom": 74, "magnetic_order": "ferromagnetic", "kind_of_order_is_decided_in_this_method": false}, "notes_on_the_results": {"notes": ["At Hf1, Hf2 and Zr, a coarser mesh of k-points may change the gradient by up to a quarter, or by 0.04 × 10²¹ V/m² where it is small.", "The remaining notes are on the crystal's structure and ground state.", "The magnetic order is undecided, since the lowest states are too close to rank with confidence. DFT often gives a metal weak moments that the real one lacks, so this one's may not be real."]}, "run_times": {"this_property": ["r²SCAN single point with electric field gradients, 2 runs (8 atoms, spin-polarised): 88 s (960 k-points) and 3.6 min (2,160 k-points) on 16 vCPUs (AMD EPYC)."]}}